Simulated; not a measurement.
{"formula": "Ra6NpO8", "space_group": "Fm-3m", "property": "magnetic ground state among collinear orders", "method": {"name": "r²SCAN", "program": "dft", "known_error": "On compounds of Ce, Yb and the actinides in our tests, it told rightly whether a magnet has a net moment or is an antiferromagnet in 29 of 41, and gave moments to 30 of 43 that have no magnetic order."}, "notes": ["The moments are spins alone, and a site's is that within a sphere whose radius is about 0.4 of its atom's shortest bond.", "A label such as O2 counts that element's sites, in the structure's order.", "The values with spin–orbit coupling rest on a further run, with no atom moved and the spins started along c. All the others leave it out. A small change in an actinide's spin doesn't show that the coupling matters little.", "The polarisation is averaged over about 0.1 eV.", "Nearly all the compounds of Ra from which the hull is built are copies of like elements' compounds, so a missing competing phase is likelier than usual.", "A partly filled 5f shell has several states in r²SCAN, and a calculation can end in one that is up to 0.1 eV per atom above the lowest, with another gap and another ranking of the magnetic orders.", "The moments on neptunium are the spins alone, without the orbital moment, which opposes the spin and is usually as large or larger. The real moments on neptunium, and their order, may be quite different, or they may vanish.", "r²SCAN can give a metal moments that are too large, or that the real one lacks, and can choose the wrong order."], "caution": "Some of these results are doubtful; see the notes after them.", "structure": {"cell": {"a": 11.241}, "sites": [["Ra", "24d", 0, 0.25, 0.25], ["Np", "4a", 0, 0, 0], ["O", "8c", 0.25, 0.25, 0.25], ["O", "24e", 0.1946, 0, 0]], "relaxed_in": "r²SCAN", "starting_structure": "a guess, made by putting other elements into another crystal's structure, with its cell estimated from like compounds, by learned potentials and a fit to DFT's volumes"}, "values": {"magnetic_order": "ferromagnetic", "kind_of_order_is_decided_in_this_method": true, "net_moment_μB_per_formula_unit": 2.86, "magnetisation_T": 0.094, "site_moments_μB": {"Np": 2.06, "O2": -0.03}, "spin_polarisation_at_fermi_level_percent": 23, "with_spin_orbit": {"sizes_of_spin_moments_μB": {"Np": 1.9}, "net_spin_moment_μB_per_formula_unit": 2.67}, "without_it_on_the_same_k_points": {"sizes_of_spin_moments_μB": {"Np": 2.05}, "net_spin_moment_μB_per_formula_unit": 2.86}, "list_of_orders_from_another_structure_or_filling": [{"order": "parallel spins", "energy_meV_per_magnetic_atom": 0}, {"order": "spins opposed in 2/3 of the Np–Np pairs at 7.95 Å", "energy_meV_per_magnetic_atom": 13.2}, {"order": "spins opposed in half of the Np–Np pairs at 7.95 Å", "energy_meV_per_magnetic_atom": 50}]}, "ground_state": {"method": "r²SCAN", "program": "dft", "energy_above_hull_meV_per_atom": 50}, "notes_on_the_results": {"notes": ["By their coarse meshes of k-points, the list's energies can be several meV off.", "The runs in the list of orders had another structure, spin state or filling of the orbitals than the ground state, so their energies don't measure the coupling of its spins.", "This is the lowest state found from 11 collinear starts. The list's distances and energies, per Np, are from rougher runs with fewer k-points, on one structure close to the final one. With the two compared states relaxed and with the full k-points, the best other state lies 13.8 meV per Np higher.", "Parallel spins gain 466 meV per Np on leaving the crystal's symmetry, under which the electrons share a degenerate level's orbitals equally. That comes from filling some of those orbitals rather than others, together with the distortion, and mostly from the filling if the atoms hardly move.", "Spin–orbit coupling, which the search of orders leaves out, splits an f shell's levels by itself, so the real crystal may gain nothing by distorting.", "A distortion to a lower symmetry shifts atoms by up to 0.01 Å, which is averaged out in the structure that is given.", "The ground state's Fermi level lies about 0.8 eV above a gap of about 0.5 eV, with 2 electrons between them for every 15 atoms. r²SCAN puts the filled 5f levels of neptunium too high and the empty ones too low, which can close a gap, and then makes its magnetic order and spin polarisation unreliable. Such salts are usually insulators, so the real crystal may well have a gap."]}}